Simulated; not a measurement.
{"formula": "Zr2MnOs3", "space_group": "R-3m", "property": "orbital make-up of the electronic states", "method": {"name": "r²SCAN, with Löwdin's projections of the states", "program": "our DFT code", "known_error": "In our tests on 61 crystals, our DFT code and VASP agreed within 0.05 eV on a centre and 1 point on a share nine times in ten, but another choice of orbitals often changes a share by 10 to 60% of itself, and typically moves a centre by 0.1 eV, or by 0.3 for an early metal's d and 0.7 for a metal's p."}, "notes": ["Our DFT code projects the states on free atoms' orbitals, made orthogonal by Löwdin's method, and our own script averages over energy, so counts and shares are approximate.", "A shell's centre is the mean energy of the middle 80% of its filled states, over all its element's atoms, and its marks are the means around their 10% and 90% points. Its count includes its share of the bonds, so a formally empty shell has one too.", "Energies are from the Fermi level, and states are counted down to −12 eV, or −17 for Zr 4d. A shell may have gaps between its marks, so its centre is a mean and needn't be a level. Weight in a distant band can pull a mark far out, and the centre too.", "Densities of states are of both spins, and are converged to about 5%, except beside narrow peaks and in dips. Those at the Fermi level are averaged over about 0.1 eV, so beside a steep edge they take in its tail.", "The rest of the states lies in shells that aren't named, such as most elements' outer s, or in no orbital, as between the atoms. Most metals' empty p shells aren't projected on, so their neighbours' counts and shares take in part of that weight.", "These states are calculated without spin–orbit coupling, which would split Os 5d.", "The remaining notes are on the crystal's structure and ground state.", "r²SCAN can give a metal moments that are too large, or that the real one lacks, and can choose the wrong order."], "values": {"filled_shells": {"Zr 4d": {"electrons_per_atom": 3.0, "centre_eV": -2.57, "lower_mark_eV": -5.2, "upper_mark_eV": -0.5}, "Mn 3d": {"electrons_per_atom": 5.7, "centre_eV": -2.69, "lower_mark_eV": -4.8, "upper_mark_eV": -0.8}, "Os 5d": {"electrons_per_atom": 7.0, "centre_eV": -3.27, "lower_mark_eV": -5.4, "upper_mark_eV": -0.9}}, "states_at_the_fermi_level_per_eV_per_atom": 0.68, "mean_states_per_eV_per_atom_in_ranges_from_the_fermi_level": {"−1.5 to 0 eV": 0.87, "−0.3 to 0 eV": 0.63, "0 to 0.3 eV": 0.73, "0 to 1.5 eV": 0.88}, "shares_at_the_fermi_level_percent": {"Os 5d": 50, "Zr 4d": 30, "Mn 3d": 8, "the rest": 11}, "states_at_the_fermi_level_per_eV_per_atom_of_its_element": {"Zr 4d": 0.62, "Mn 3d": 0.34, "Os 5d": 0.68}}, "structure": {"cell": {"a": 5.262, "c": 12.374}, "sites": [["Zr", "6c", 0, 0, 0.3754], ["Mn", "3a", 0, 0, 0], ["Os", "9d", 0.5, 0, 0.5]], "relaxed_in": "r²SCAN", "starting_structure": "a calculated one, made by putting other elements into a structure from the Materials Project or the Crystallography Open Database and relaxing it with the learned potential PET-OMat"}, "ground_state": {"method": "r²SCAN", "program": "our DFT code", "energy_above_hull_meV_per_atom": 24, "magnetic_order": "ferromagnetic"}, "notes_on_the_results": {"notes": ["Within 1.5 eV of the Fermi level the density of states, per eV and atom and averaged over about 0.1 eV, is highest (1.20) at +0.55 eV. Within 1.5 eV of the Fermi level it is lowest (0.61) at −0.20 eV."]}, "run_times": {"this_property": ["Our DFT code, r²SCAN single point with density of states (6 atoms, 8×8×8 k-mesh, 15×15×15 k-mesh for the density of states, spin-polarised): 23 s on 16 vCPUs (Intel Xeon)."]}}